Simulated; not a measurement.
{"formula": "Ca2LaMoO6", "space_group": "P-1", "property": "orbital make-up of the electronic states", "method": {"name": "r²SCAN+U (U = 2.7 eV on Mo), with Löwdin's projections of the states", "program": "our DFT code", "known_error": "In our tests on eleven compounds of Cr to Ni, VASP's U, which acts on other orbitals than our DFT code's, gave the d states 1 to 9 points more of the valence edge, in one made the lowest empty state another band's, and moved the d states' centre up by up to 0.4 eV and the anion's p down by up to 0.6 in the five where those were compared, while another choice of orbitals often changes a share by 10 to 60% of itself."}, "notes": ["Our DFT code projects the states on free atoms' orbitals, made orthogonal by Löwdin's method, and our own script averages over energy, so counts and shares are approximate.", "A shell's centre is the mean energy of the middle 80% of its filled states, over all its element's atoms, and its marks are the means around their 10% and 90% points. Its count includes its share of the bonds, so a formally empty shell has one too.", "What a shell has below the lowest energy that is counted, as in the 2s bands of N, O and F, is left out, so its count can be short.", "Energies are from the valence-band top, and states are counted down to −12 eV. A shell may have gaps between its marks, so its centre is a mean and needn't be a level. Weight in a distant band can pull a mark far out, and the centre too.", "The U lowers the filled states of the shell that it acts on and raises the empty ones, so these figures depend on its size.", "The shares of the highest filled and the lowest empty state are means over any states that are degenerate with them. Those within 0.3 eV can differ, since a flatter band nearby can outweigh that state.", "The rest of the states lies in shells that aren't named, such as most elements' outer s, or in no orbital, as between the atoms. Most metals' empty p shells aren't projected on, so their neighbours' counts and shares take in part of that weight.", "The empty d shell of Ca is projected on for the shares, and not for the counts.", "The d shells of Ca and La are wide enough to take in part of the neighbours' states, so their weight in the filled states can be too high.", "The f shell of La is empty in the free atom, so its count is mixed in from other states, and its weight in the filled states depends much on the projection.", "The remaining notes are on the crystal's structure and ground state.", "The gap in r²SCAN+U may be too narrow, but a U on Mo or W can also open a gap in a crystal that is really a metal.", "r²SCAN+U can choose the wrong magnetic order, or give one to a crystal that really has none.", "A U can give moments to a compound with one d electron that really has none, as it does the metal SrVO₃, and VO₂, whose ions really pair."], "caution": "The crystal's structure or ground state is in some doubt; see the notes after the results.", "structure": {"cell": {"a": 5.597, "b": 5.608, "c": 6.354, "alpha": 90.33, "beta": 115.72, "gamma": 119.41}, "sites": [["Ca", "2i", 0.4031, 0.1967, 0.6074], ["La", "1a", 0, 0, 0], ["Mo", "1g", 0, 0.5, 0.5], ["O", "2i", 0.0684, 0.2339, 0.6974], ["O", "2i", 0.1265, 0.3834, 0.3039], ["O", "2i", 0.4603, 0.8278, 0.7032]], "relaxed_in": "r²SCAN+U (U = 2.7 eV on Mo)", "starting_structure": "a calculated one from the Alexandria database"}, "values": {"filled_shells": {"La 5d": {"electrons_per_atom": 1.2, "centre_eV": -3.81, "lower_mark_eV": -5.5, "upper_mark_eV": -2.2}, "La 4f": {"electrons_per_atom": 0.2, "centre_eV": -2.76, "lower_mark_eV": -4.6, "upper_mark_eV": -1.7}, "Mo 4d": {"electrons_per_atom": 3.5, "centre_eV": -4.72, "lower_mark_eV": -5.7, "upper_mark_eV": -0.9}, "O 2p": {"electrons_per_atom": 5.0, "centre_eV": -3.24, "lower_mark_eV": -5.2, "upper_mark_eV": -2.0}}, "shares_within_0.3_eV_of_the_valence_band_top_percent": {"Mo 4d": 46, "O 2p": 43, "La 5d": 3, "Ca 3d": 3, "La 4f": 1, "the rest": 4}, "shares_within_0.3_eV_of_the_conduction_band_bottom_percent": {"Mo 4d": 63, "O 2p": 22, "La 5d": 7, "Ca 3d": 3, "La 4f": 1, "the rest": 5}, "shares_of_the_highest_filled_state_percent": {"O 2p": 46, "Mo 4d": 45, "Ca 3d": 2, "La 5d": 1, "La 4f": 1, "the rest": 3}, "shares_of_the_lowest_empty_state_percent": {"Mo 4d": 62, "O 2p": 17, "La 5d": 11, "Ca 3d": 3, "La 4f": 1, "the rest": 5}}, "ground_state": {"method": "r²SCAN+U", "program": "our DFT code", "energy_above_hull_meV_per_atom": 96, "magnetic_order": "antiferromagnetic"}, "notes_on_the_results": {"notes": ["The remaining notes are on the crystal's structure and ground state.", "The electrons with a U may settle in several states, and this is the lowest that a search found in this cell."]}, "run_times": {"this_property": ["Our DFT code, r²SCAN+U single point with density of states, 2 runs (20 atoms, 75 k-points, 660-point k-mesh for the density of states, spin-polarised): 2.7 to 3.0 min each on 16 vCPUs (AMD EPYC).", "Of these, the runs added for the analysis of the shells (methods run: r²SCAN+U) used 49 vCPU-minutes.", "Of these, the runs added for the analysis of the band edges (methods run: r²SCAN+U) used 44 vCPU-minutes.", "A calculation may also rest on runs that weren't added for it."]}}